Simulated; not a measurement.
{"formula": "LiUI4Br2", "space_group": "C2/m", "property": "electric field gradients and quadrupole couplings", "method": {"name": "r²SCAN+rVV10", "program": "dft", "known_error": "In our tests on 74 crystals, none a known magnet or with a U, 83 quadrupole couplings lay typically 10% from the measured ones, but small ones can be far off, and in four salts with nearly degenerate d orbitals Fe's Mössbauer splittings were mostly 1.6 to 3 times too large."}, "notes": ["The gradients are for atoms at rest. Vzz is the tensor's principal value of largest size. A coupling is the size of eQVzz/h, for the isotope's tabulated quadrupole moment Q (Stone, IAEA, INDC(NDS)-0833, 2021).", "Spin–orbit coupling is left out, which can move the gradients at and beside U and I. In our tests it moved some heavy elements' by next to nothing, and Bi's in Bi₂Se₃ by over half.", "The gradients are those of the magnetic state, whose order, uneven filling of the orbitals or slight distortion can give a site a gradient or an asymmetry that the structure's symmetry forbids. Where it makes a site's atoms differ, the largest is given. An NQR line leaves out the hyperfine field of that order, which would split it.", "The remaining notes are on the crystal's structure and ground state.", "A partly filled 5f shell has several states in r²SCAN, and a calculation can end in one that is up to 0.1 eV per atom above the lowest, with another gap and another ranking of the magnetic orders.", "The ground state's moments on uranium are the spins alone, without the orbital moments that spin–orbit coupling brings. The real moments on uranium, and their order, may be quite different, or they may vanish.", "r²SCAN puts the filled 5f levels of uranium too high and the empty ones too low, so the real gap may be much wider than r²SCAN's, as it was by 1.5 to 2 eV in our tests of three dioxides.", "r²SCAN+rVV10 can choose the wrong magnetic order, or give one to a crystal that really has none."], "caution": "Some of these results are doubtful; see the notes after them.", "structure": {"cell": {"a": 6.886, "b": 12.658, "c": 6.923, "beta": 94.25}, "sites": [["Li", "2a", 0, 0, 0], ["U", "2c", 0, 0, 0.5], ["I", "8j", 0.1856, 0.1601, 0.755], ["Br", "4i", 0.2995, 0, 0.2704]], "relaxed_in": "r²SCAN+rVV10", "starting_structure": "a calculated one, made by putting other elements into a structure from the Materials Project or the Crystallography Open Database and relaxing it with the learned potential PET-OMat"}, "values": {"sites": {"Li": {"Vzz_1e21_V_per_m2": -0.034, "asymmetry": 0.31, "isotope": "7Li", "quadrupole_coupling_size_MHz": 0.033, "highest_NQR_line_MHz": 0.017}, "U": {"Vzz_1e21_V_per_m2": null}, "I": {"Vzz_1e21_V_per_m2": 16.1, "asymmetry": 0.7, "isotope": "127I", "quadrupole_coupling_size_MHz": 268, "highest_NQR_line_MHz": 74.4}, "Br": {"Vzz_1e21_V_per_m2": -8.01, "asymmetry": 0.93, "Vzz_axis": "along b", "isotope": "79Br", "quadrupole_coupling_size_MHz": 59.8, "highest_NQR_line_MHz": 33.9}}}, "ground_state": {"method": "r²SCAN+rVV10", "program": "dft", "energy_above_hull_meV_per_atom": 12, "magnetic_order": "antiferromagnetic"}, "notes_on_the_results": {"notes": ["In 10²¹ V/m², Vzz comes out as −13.3 (asymmetry 0.25) at U. That isn't given as a value, since the f shell may be partly filled, and this calculation can't be relied on for which of its orbitals are filled.", "By Löwdin's projections, Br's p orbital along the axis of Vzz holds 1.81 electrons, and the two across it 1.73 each on average. These counts move charge from anions to cations, so they compare only between sites with like neighbours, and to about 0.03 electron. In our tests an imbalance of under 0.2 electron followed the gradient poorly.", "Where the asymmetry is near 1, Vzz's sign and axis say little."]}, "run_times": {"this_property": ["r²SCAN+rVV10 single point with electric field gradients (16 atoms, 72 k-points, spin-polarised): 89 s on 16 vCPUs (Intel Xeon).", "r²SCAN+rVV10 single point (16 atoms, 72 k-points, spin-polarised): 1.7 min on 16 vCPUs (Intel Xeon).", "Together these used 51 vCPU-minutes."]}}